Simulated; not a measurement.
{"formula": "NdNi2Ge2", "space_group": "I4/mmm", "property": "relaxed structure and formation energy", "method": {"name": "r²SCAN", "program": "our DFT code", "known_error": "On compounds of trivalent lanthanides with 4f in the core in our tests, it missed measured volumes by 1.5% and five formation enthalpies by 0.1 eV per atom on average. Its competing phases and elements may have used one too. Put on one zero, their energies agreed within 0.13 meV per atom in nine of ten, but about one magnetic run in fifty ended in another state."}, "notes": ["A learned potential took the relaxation's first steps, and DFT finished it. No distortion of lower symmetry was looked for, except any that an order of spins or orbitals brings, so the crystal may be unstable against one.", "The hull is built from a list of measured and predicted phases of these elements, in the same method. Most of those were relaxed by a learned potential and then loosely by DFT, which in a few left the potential's cell as it was.", "The states at the Fermi level are averaged over about 0.1 eV.", "The formation energy is relative to double hcp Nd, ferromagnetic fcc Ni and diamond Ge.", "Nd is calculated as trivalent, with its 4f electrons held in the core, so their moment and levels are left out. Its PAW file is pslibrary's, regenerated with an added f projector that was set by agreement with VASP.", "Holding 4f in the core leaves false steps in formation energy from one lanthanide to the next. The energy above the hull mostly cancels these steps. A frozen 4f shell overstates the lanthanides' contraction. In our r²SCAN tests against measured cells, insulators' volumes were typically 2% too large with Pr or Nd and 1 to 2% too small with Dy to Tm, against 0.5% too large with Y, La or Lu."], "structure": {"cell": {"a": 4.118, "c": 9.827}, "sites": [["Nd", "2a", 0, 0, 0], ["Ni", "4d", 0, 0.5, 0.25], ["Ge", "4e", 0, 0, 0.3669]], "relaxed_in": "r²SCAN", "before_relaxation": {"source": "a calculated one from the Materials Project", "space_group": "I4/mmm", "cell": {"a": 4.126, "c": 9.783}, "sites": [["Nd", "2a", 0, 0, 0], ["Ni", "4d", 0, 0.5, 0.25], ["Ge", "4e", 0, 0, 0.3666]]}}, "values": {"formation_energy_eV_per_atom": -0.713, "energy_above_hull_meV_per_atom": 0, "band_gap_eV": 0.0, "states_at_fermi_level_per_eV_per_atom": 0.66, "unenhanced_sommerfeld_coefficient_mJ_per_K2_per_mol_of_atoms": 1.56, "density_g_per_cm3": 8.11, "volume_Å3_per_atom": 16.67, "magnetic_order_without_4f_moments": "none", "dimensions_of_bonding": 3, "is_polar": false, "nearest_neighbours_Å": {"Ni–Ge": 2.36, "Nd–Ge": 3.19}, "neighbours": {"Nd": "8 Ge at 3.19 Å and 8 Ni at 3.21 Å [2 more Ge at 3.61 Å]", "Ni": "4 Ge at 2.36 Å, 4 Ni at 2.91 Å and 4 Nd at 3.21 Å", "Ge": "4 Ni at 2.36 Å, 1 Ge at 2.62 Å and 4 Nd at 3.19 Å [1 more Nd at 3.61 Å]"}, "lowest_mixture_of_other_formulas": [{"formula": "NdNi3Ge2", "space_group": "C2/m", "share_of_atoms": 0.6, "formation_energy_eV_per_atom": -0.586, "structure_is_from": "Alexandria"}, {"formula": "NdNiGe2", "space_group": "Cmcm", "share_of_atoms": 0.4, "formation_energy_eV_per_atom": -0.788, "structure_is_from": "the Materials Project"}], "energy_above_that_mixture_meV_per_atom": -47}, "notes_on_the_results": {"notes": ["Another structure of this formula, one built by analogy with a form of NdPt₂Ge₂, in space group P4/nmm, lies 6 meV per atom above the crystal.", "The relaxed crystal is itself among the listed phases, one from the Materials Project, and the Materials Project or the COD lists a sample in its space group.", "No lower state came from starting with parallel or opposed spins. The first, coarse run had moments, which died in the relaxation."]}, "run_times": {"relaxation_and_ground_state": ["The learned potential PET-OMat, first guess at the structure, which DFT may not use (5 atoms): 9 s on 4 vCPUs (AMD EPYC).", "Our DFT code, r²SCAN single point, 13 runs: from 5 s (5 atoms, 400 k-points, light settings) to 18 s (10 atoms, 216 k-points, spin-polarised, light settings) on 4 vCPUs, summing to 2.5 min.", "Our DFT code, r²SCAN relaxation, 3 runs (5 atoms, 4 steps): from 20 s (512 k-points, spin-polarised) to 23 s (1,125 k-points) on 4 vCPUs, summing to 66 s.", "Our DFT code, r²SCAN single point with band energies (5 atoms, 512 k-points, bands at 284 k-points): 17 s on 4 vCPUs (AMD EPYC).", "Together these used 16 vCPU-minutes."]}}